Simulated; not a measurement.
{"formula": "Cs3HoEr2S6", "space_group": "C2/m", "property": "electric field gradients and quadrupole couplings", "method": {"name": "r²SCAN+rVV10", "program": "our DFT code", "known_error": "In our tests on 74 crystals, 83 quadrupole couplings of various elements lay typically 10% from the measured ones, and within 25% four times in five, though small ones can be far off."}, "notes": ["The gradients are for atoms at rest. Vzz is the tensor's principal value of largest size. A coupling is the size of eQVzz/h, for the isotope's tabulated quadrupole moment Q (Stone, IAEA, INDC(NDS)-0833, 2021). A site's number counts its element's sites in the structure's order.", "Any hyperfine field from the 4f moments of Ho and Er is left out.", "The remaining notes are on the crystal's structure and ground state.", "Ho and Er are calculated as trivalent, with their 4f electrons held in the core, so those moments and levels are left out. Their PAW files are pslibrary's, regenerated with an added f projector that was set by agreement with VASP.", "The gap in r²SCAN+rVV10 is usually too narrow, but the 4f levels that are left out, above all Pr's and Tb's, can really lie inside a wide gap, and make the real one narrower still."], "structure": {"cell": {"a": 6.964, "b": 12.062, "c": 8.34, "beta": 106.16}, "sites": [["Cs", "2a", 0, 0, 0], ["Cs", "4g", 0, 0.3335, 0], ["Ho", "2d", 0, 0.5, 0.5], ["Er", "4h", 0, 0.1667, 0.5], ["S", "4i", 0.226, 0, 0.6815], ["S", "8j", 0.2277, 0.3328, 0.6816]], "relaxed_in": "r²SCAN+rVV10", "starting_structure": "a calculated one from the Alexandria database"}, "values": {"sites": {"Cs1": {"Vzz_1e21_V_per_m2": -18.7, "asymmetry": 0.0, "isotope": "133Cs", "quadrupole_coupling_size_MHz": 1.55, "highest_NQR_line_MHz": 0.333}, "Cs2": {"Vzz_1e21_V_per_m2": -18.7, "asymmetry": 0.0, "isotope": "133Cs", "quadrupole_coupling_size_MHz": 1.55, "highest_NQR_line_MHz": 0.333}, "Ho": {"Vzz_1e21_V_per_m2": null}, "Er": {"Vzz_1e21_V_per_m2": null}, "S1": {"Vzz_1e21_V_per_m2": -0.31, "asymmetry": 0.28, "Vzz_axis": "at 60° to its shortest bond (to Er)", "isotope": "33S", "quadrupole_coupling_size_MHz": 0.525, "highest_NQR_line_MHz": 0.266}, "S2": {"Vzz_1e21_V_per_m2": -0.31, "asymmetry": 0.28, "Vzz_axis": "at 61° to its shortest bond (to Er)", "isotope": "33S", "quadrupole_coupling_size_MHz": 0.519, "highest_NQR_line_MHz": 0.263}}}, "ground_state": {"method": "r²SCAN+rVV10", "program": "our DFT code", "energy_above_hull_meV_per_atom": 3, "magnetic_order_without_4f_moments": "none"}, "notes_on_the_results": {"notes": ["In 10²¹ V/m², Vzz comes out as +5.0 (asymmetry 0.01) at Ho and +4.68 (asymmetry 0.02) at Er. That isn't given as a value, since the 4f electrons are frozen as a round shell, which leaves out their own gradient.", "By Löwdin's projections, S1's p orbital along the axis of Vzz holds 1.59 electrons, and the two across it 1.60 each on average; S2's p orbital along the axis of Vzz holds 1.59 electrons, and the two across it 1.60 each on average. These counts move charge from anions to cations, so they compare only between sites with like neighbours, and to about 0.03 electron. In our tests an imbalance of under 0.2 electron followed the gradient poorly."]}, "run_times": {"this_property": ["Our DFT code, r²SCAN+rVV10 single point with electric field gradients (12 atoms, 108 k-points): 11 s on 16 vCPUs (Intel Xeon).", "Our DFT code, r²SCAN+rVV10 single point (12 atoms, 108 k-points): 13 s on 16 vCPUs (Intel Xeon).", "Together these used 6.4 vCPU-minutes."]}}